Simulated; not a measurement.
{"material": "amorphous SiO₂/largely crystalline HfO₂ with an oxide layer of Ho", "family": "dipole layers between amorphous silica and largely crystalline hafnia", "design": {"dopant": "Ho", "codopant": null, "share": 50}, "added_cations_1e14_per_cm2": {"Ho": 7.26}, "method": "Learned potentials made this structure. NEP89 quenched the two films, and PET-MAD relaxed them, and then, with every mass set to 25 u, melted the middle of the stack at 5000 K, held it at 3200 K for 4.5 ps, cooled it to 1400 K in 9 ps and then to 100 K, and relaxed it. r²SCAN in our DFT code at 500 eV (PAW, Γ point, dipole correction) then relaxed it for up to 12 steps, towards 0.12 eV/Å. Atoms tagged 0 stayed where the potentials put them, and those tagged 2 moved as one body. The undoped stacks' and crystalline oxides' values were calculated beforehand in our DFT code, with the same PAW files. A threshold shift is the vacuum step of a blank, which is the same stack with a layer of HfO₂, less this stack's. The learned potential is poor for open 4f shells, so it melted Y in place of Ho, and only the DFT relaxation tells the two apart. There Ho is trivalent, with its 4f electrons held in the core, so their levels are left out of the gap.", "check_against_measurements": "This method missed its check: for six elements, differences between mean shifts were 0.32 V off, where 0.25 was allowed and predicting no change gives 0.44. That supports a large change's direction, and not its size. The other quantities are unchecked. No measured shift was compared for Ho.", "limits": "There is no silicon channel, gate metal or fixed charge, and the layer was put at the interface by hand. The potentials have no explicit long-range electrostatics. PET-MAD's energies favour large dipoles more than r²SCAN's do, so it probably exaggerates differences between layers. The slab's free faces can set its gap. The melt's height is fixed by an assumed volume for each oxide, which the added thickness mostly repeats.", "note": "This is one small glass. Its step scatters from glass to glass by 0.6 to 1.2 V, depending on the layer, so only the mean of many is a prediction. A state's shares are as our DFT code divides it among the atoms, and another division would give other shares.", "caution": "Some of these results are doubtful; see the notes after them.", "zero_of_the_shifts": "The blank only adds HfO₂ to HfO₂, which should shift nothing, yet its vacuum step lies 0.26 ± 0.05 V from that of the stack with no layer, for an unknown cause. So the zero of these shifts is unsure by about that much, and those from the blank were mostly more negative than the measured ones.", "threshold_shift_of_all_cells_V": {"mean": -0.288, "standard_error": 0.065, "cells": 128, "mean_from_the_stack_with_no_layer": -0.023}, "r2SCAN": {"vacuum_step_hafnia_less_silica_eV": -1.093, "slab_gap_eV": 4.141, "highest_filled_state_shares": {"O": 0.94, "Si": 0.01, "Hf": 0.02, "Ho": 0.03}, "lowest_empty_state_shares": {"O": 0.52, "Si": 0.01, "Hf": 0.42, "Ho": 0.05}, "threshold_shift_V": 0.143, "largest_force_left_eV_per_angstrom": 0.058, "dopants": {"Ho": {"effective_coordination_number": 5.18, "oxygen_bond_angstrom": 2.243, "share_of_its_oxygens_on_Si": 0.46, "share_of_its_oxygens_on_Hf": 0.42}}, "Si_O_Si_bridges": 41, "oxygens_on_one_Si": 13, "O_O_bonds": 0}, "structure_from_the_learned_potentials": {"cell_angstrom": [10.5, 10.5, 29.0], "elements": "O O O O Si O O Si O O O Si O O Si O O Si O O O O O O O O O O Si O Si O Si O O Si O Si O O O O Si O Si O O Si O O Si Si Si O O Si O O O O O Si Si O Si Si O Si Si Si O O O O O O O O O O Hf Hf Hf Hf Hf O Hf O O Hf Hf O O O O O O O O Hf O O O Hf Hf O Hf O O Hf Hf O Hf O O Hf O O O O O O Hf O O Hf Hf Hf O O Hf Hf Hf O Hf O O O O O O O O O O O Ho Ho O O Ho O Ho Ho O Ho O O O O Ho Ho O O", "tags": "01000010101100001000110010110110011101110110101010101000111111100011011021212121222121112212122222112212122111122221211112211211211122221111122111111111111111111111", "positions_angstrom": [[1.927, 1.31, 7.654], [9.44, 1.058, 10.978], [3.949, 4.829, 5.883], [0.362, 1.265, 5.533], [1.901, 1.433, 6.021], [4.692, 8.739, 5.399], [6.138, 6.187, 12.413], [2.369, 4.428, 6.013], [2.604, 4.911, 10.335], [0.579, 6.617, 7.457], [10.499, 8.498, 9.903], [5.668, 7.312, 13.556], [9.398, 4.539, 7.234], [5.057, 4.369, 8.084], [8.849, 8.543, 6.079], [2.846, 0.21, 5.507], [9.57, 7.67, 13.77], [0.757, 1.27, 8.771], [10.086, 7.746, 5.357], [2.122, 8.178, 5.878], [8.778, 9.366, 15.463], [2.386, 8.279, 10.966], [7.41, 8.107, 5.446], [7.438, 3.297, 8.459], [5.399, 2.261, 9.595], [5.612, 6.641, 6.692], [4.883, 7.809, 9.363], [1.026, 9.884, 12.275], [5.364, 5.053, 6.653], [10.224, 4.978, 14.035], [6.747, 4.814, 11.826], [6.166, 9.104, 7.517], [8.04, 3.655, 6.982], [6.46, 3.553, 12.823], [1.588, 6.751, 13.794], [9.025, 8.282, 9.282], [9.86, 1.13, 7.966], [8.445, 8.809, 13.961], [8.356, 4.828, 11.526], [0.977, 2.668, 9.578], [2.357, 2.89, 5.459], [8.609, 6.763, 9.778], [9.425, 5.765, 10.727], [6.804, 4.389, 6.172], [1.401, 3.912, 10.52], [1.598, 4.3, 7.468], [4.572, 1.682, 11.94], [5.981, 8.136, 6.209], [6.847, 0.73, 11.33], [1.528, 5.65, 5.258], [4.925, 2.783, 13.144], [9.491, 1.085, 6.379], [6.005, 3.639, 9.142], [8.904, 10.156, 5.927], [3.611, 9.394, 7.705], [0.962, 7.053, 5.94], [4.406, 7.962, 12.771], [8.097, 9.366, 10.049], [0.018, 4.965, 9.653], [1.308, 0.116, 9.763], [6.007, 4.678, 10.399], [8.285, 0.005, 11.242], [5.422, 1.08, 10.688], [8.875, 8.168, 7.653], [4.966, 9.235, 8.596], [0.256, 5.11, 7.972], [6.904, 8.33, 13.806], [0.026, 6.429, 13.427], [3.306, 9.262, 6.105], [1.176, 9.308, 10.72], [4.932, 10.348, 9.777], [8.444, 2.309, 6.159], [2.499, 6.528, 23.68], [2.544, 0.006, 20.017], [2.495, 1.279, 23.683], [7.199, 7.975, 17.551], [5.997, 8.969, 23.738], [7.989, 2.995, 18.705], [4.244, 1.319, 21.728], [0.177, 10.256, 17.734], [9.498, 5.157, 22.208], [4.247, 2.572, 23.312], [0.748, 7.821, 23.31], [9.417, 4.35, 18.233], [7.746, 7.822, 23.31], [0.722, 5.437, 18.1], [0.702, 6.722, 19.612], [9.482, 0.475, 20.095], [7.746, 1.321, 21.728], [0.747, 2.571, 23.311], [0.889, 1.131, 19.513], [2.498, 8.969, 23.742], [4.321, 8.225, 17.913], [0.749, 4.043, 21.922], [0.743, 1.32, 21.726], [2.497, 3.72, 23.74], [9.496, 6.526, 23.68], [7.744, 6.571, 21.725], [2.567, 5.383, 19.939], [6.436, 6.172, 16.35], [5.995, 6.528, 23.68], [9.497, 3.717, 23.733], [2.229, 7.852, 19.195], [2.499, 10.407, 22.213], [8.987, 9.229, 17.435], [5.997, 1.279, 23.683], [5.997, 5.158, 22.209], [10.456, 6.355, 11.775], [7.708, 5.536, 18.086], [7.662, 6.805, 19.617], [4.102, 1.52, 19.537], [7.747, 9.294, 21.922], [5.997, 10.408, 22.213], [9.498, 8.966, 23.734], [5.998, 3.719, 23.737], [7.619, 1.324, 19.672], [4.245, 6.569, 21.723], [0.289, 2.877, 18.626], [4.544, 0.345, 17.829], [4.158, 3.087, 18.097], [5.114, 6.763, 14.961], [4.247, 4.042, 21.923], [4.247, 7.82, 23.31], [5.952, 7.914, 19.873], [9.5, 7.844, 18.978], [7.747, 2.572, 23.311], [5.865, 9.353, 18.4], [6.003, 4.02, 18.452], [4.247, 9.292, 21.924], [2.121, 3.641, 16.339], [2.212, 3.86, 18.369], [4.161, 6.82, 19.442], [9.499, 10.407, 22.21], [0.751, 9.294, 21.924], [2.497, 5.157, 22.21], [7.746, 4.044, 21.921], [5.958, 0.047, 20.08], [7.634, 0.051, 18.03], [2.418, 2.593, 19.974], [9.42, 5.462, 20.109], [9.456, 1.977, 14.398], [9.497, 1.275, 23.683], [0.746, 6.568, 21.726], [6.413, 4.119, 16.435], [5.867, 2.504, 19.841], [1.018, 3.495, 12.018], [1.94, 4.224, 14.128], [8.223, 3.849, 14.75], [2.762, 9.851, 15.478], [7.784, 5.942, 15.054], [0.191, 1.47, 12.728], [3.858, 3.978, 13.181], [0.302, 1.954, 16.156], [2.511, 8.757, 13.568], [9.532, 3.713, 16.419], [2.559, 9.538, 17.639], [6.098, 5.346, 20.107], [5.088, 2.001, 14.524], [4.811, 5.684, 17.948], [1.73, 1.959, 14.447], [3.54, 1.64, 15.948], [3.879, 6.742, 10.812], [2.108, 1.311, 17.714], [8.632, 9.878, 12.739]]}, "structure_after_r2SCAN": {"cell_angstrom": [10.5, 10.5, 29.0], "elements": "O O O O Si O O Si O O O Si O O Si O O Si O O O O O O O O O O Si O Si O Si O O Si O Si O O O O Si O Si O O Si O O Si Si Si O O Si O O O O O Si Si O Si Si O Si Si Si O O O O O O O O O O Hf Hf Hf Hf Hf O Hf O O Hf Hf O O O O O O O O Hf O O O Hf Hf O Hf O O Hf Hf O Hf O O Hf O O O O O O Hf O O Hf Hf Hf O O Hf Hf Hf O Hf O O O O O O O O O O O Ho Ho O O Ho O Ho Ho O Ho O O O O Ho Ho O O", "tags": "01000010101100001000110010110110011101110110101010101000111111100011011021212121222121112212122222112212122111122221211112211211211122221111122111111111111111111111", "positions_angstrom": [[1.927, 1.31, 7.654], [9.36, 0.98, 10.799], [3.949, 4.829, 5.883], [0.362, 1.265, 5.533], [1.901, 1.433, 6.021], [4.692, 8.739, 5.399], [5.962, 6.168, 12.22], [2.369, 4.428, 6.013], [2.581, 4.93, 10.231], [0.579, 6.617, 7.457], [10.394, 8.48, 9.859], [5.553, 7.29, 13.392], [9.398, 4.539, 7.234], [5.057, 4.369, 8.084], [8.849, 8.543, 6.079], [2.846, 0.21, 5.507], [9.447, 7.556, 13.793], [0.757, 1.27, 8.771], [10.086, 7.746, 5.357], [2.122, 8.178, 5.878], [8.663, 9.399, 15.266], [2.318, 8.164, 10.803], [7.41, 8.107, 5.446], [7.438, 3.297, 8.459], [5.397, 2.13, 9.403], [5.612, 6.641, 6.692], [4.9, 7.775, 9.298], [0.958, 9.751, 12.174], [5.364, 5.053, 6.653], [10.093, 4.863, 13.973], [6.634, 4.768, 11.785], [6.166, 9.104, 7.517], [8.04, 3.655, 6.982], [6.339, 3.492, 12.758], [1.468, 6.616, 13.749], [8.921, 8.253, 9.264], [9.86, 1.13, 7.966], [8.348, 8.746, 13.811], [8.25, 4.769, 11.481], [0.968, 2.646, 9.602], [2.357, 2.89, 5.459], [8.522, 6.72, 9.74], [9.321, 5.716, 10.693], [6.804, 4.389, 6.172], [1.378, 3.953, 10.463], [1.598, 4.3, 7.468], [4.454, 1.752, 11.757], [5.981, 8.136, 6.209], [6.784, 0.753, 11.303], [1.528, 5.65, 5.258], [4.81, 2.718, 13.06], [9.491, 1.085, 6.379], [5.977, 3.559, 9.093], [8.904, 10.156, 5.927], [3.611, 9.394, 7.705], [0.962, 7.053, 5.94], [4.327, 7.981, 12.584], [7.94, 9.329, 9.956], [-0.027, 4.942, 9.64], [1.289, 0.092, 9.751], [5.908, 4.534, 10.377], [8.191, -0.032, 11.131], [5.368, 1.067, 10.613], [8.875, 8.168, 7.653], [4.966, 9.235, 8.596], [0.256, 5.11, 7.972], [6.802, 8.272, 13.689], [-0.103, 6.324, 13.398], [3.306, 9.262, 6.105], [1.128, 9.221, 10.622], [4.869, 10.276, 9.818], [8.444, 2.309, 6.159], [2.241, 6.139, 23.269], [2.302, -0.366, 19.605], [2.237, 0.89, 23.272], [7.028, 7.68, 17.147], [5.739, 8.579, 23.328], [7.719, 2.676, 18.358], [3.986, 0.929, 21.318], [0.039, 9.908, 17.442], [9.24, 4.768, 21.798], [3.989, 2.182, 22.902], [0.49, 7.431, 22.899], [9.175, 3.98, 17.876], [7.488, 7.432, 22.899], [0.455, 5.082, 17.728], [0.45, 6.381, 19.219], [9.202, 0.066, 19.666], [7.488, 0.932, 21.317], [0.489, 2.181, 22.9], [0.628, 0.767, 19.135], [2.24, 8.579, 23.331], [4.066, 7.899, 17.536], [0.491, 3.653, 21.511], [0.485, 0.93, 21.316], [2.239, 3.33, 23.329], [9.238, 6.136, 23.27], [7.486, 6.181, 21.315], [2.334, 5.024, 19.546], [6.279, 5.848, 15.976], [5.737, 6.138, 23.27], [9.239, 3.327, 23.323], [1.978, 7.482, 18.78], [2.241, 10.018, 21.803], [8.78, 8.998, 17.205], [5.739, 0.889, 23.272], [5.739, 4.768, 21.799], [10.325, 6.325, 11.748], [7.516, 5.228, 17.676], [7.43, 6.456, 19.236], [3.851, 1.172, 19.158], [7.489, 8.904, 21.512], [5.739, 10.018, 21.802], [9.24, 8.576, 23.323], [5.74, 3.33, 23.326], [7.335, 0.993, 19.289], [3.987, 6.179, 21.313], [0.028, 2.531, 18.34], [4.298, 0.014, 17.451], [3.909, 2.756, 17.708], [4.935, 6.703, 14.748], [3.989, 3.652, 21.512], [3.989, 7.43, 22.9], [5.72, 7.558, 19.453], [9.259, 7.52, 18.667], [7.489, 2.182, 22.9], [5.622, 9.005, 17.987], [5.761, 3.668, 18.04], [3.989, 8.902, 21.513], [1.841, 3.344, 16.059], [1.948, 3.5, 18.066], [3.928, 6.466, 19.022], [9.241, 10.017, 21.8], [0.493, 8.904, 21.513], [2.239, 4.767, 21.799], [7.488, 3.654, 21.511], [5.695, -0.315, 19.68], [7.348, -0.234, 17.654], [2.189, 2.23, 19.648], [9.165, 5.1, 19.717], [9.447, 1.819, 13.918], [9.239, 0.885, 23.272], [0.488, 6.178, 21.315], [6.265, 3.808, 16.046], [5.605, 2.158, 19.449], [0.975, 3.553, 11.95], [1.806, 4.107, 14.018], [8.159, 3.597, 14.387], [2.586, 9.695, 15.208], [7.5, 5.655, 14.545], [0.291, 1.413, 12.374], [3.765, 3.923, 13.18], [0.158, 1.615, 15.749], [2.395, 8.584, 13.393], [9.306, 3.251, 16.098], [2.335, 9.25, 17.33], [5.857, 4.985, 19.686], [4.969, 1.781, 14.33], [4.605, 5.362, 17.524], [1.671, 1.756, 14.144], [3.36, 1.357, 15.662], [3.886, 6.709, 10.704], [1.882, 1.04, 17.379], [8.566, 9.719, 12.542]]}, "notes_on_the_results": {"known_limit": "Where our DFT code holds a lanthanide's 4f shell in the core, it uses pslibrary's PAW files with an added f projector. That projector was set by agreement with VASP, so a repeat in VASP isn't wholly independent. "}, "run_times": ["melt and quench of 2 cells with the learned potential PET-MAD, 64 runs (164 atoms): 2,412 to 5,199 s each on 4 vCPUs (AMD EPYC, Intel Xeon).", "r²SCAN relaxation in our DFT code, 128 runs (164 atoms): 117 to 1,041 s each on 16 vCPUs (AMD EPYC, Intel Xeon).", "HSE06 single point in our DFT code, 4 runs (164 atoms): 493 to 879 s each on 16 vCPUs (AMD EPYC, Intel Xeon)."]}